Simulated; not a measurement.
{"formula": "Ba8Sr3", "space_group": "C2/m", "property": "relaxed structure and formation energy", "method": {"name": "r²SCAN", "program": "dft", "known_error": "On alloys and other crystals with few anions or none in our tests, it missed measured formation enthalpies by 0.05 eV per atom and volumes by 1.5% on average. Its competing phases and elements may have used any of our builds. Put on one zero, their energies agreed within 0.13 meV per atom in nine of ten, but about one magnetic run in fifty ended in another state."}, "notes": ["The hull is built from a list of measured and predicted phases of these elements, in the same method. Most of those were relaxed by a learned potential and then loosely by DFT, which in a few left the potential's cell as it was.", "The states at the Fermi level are averaged over about 0.1 eV.", "A label such as Ba1 counts that element's sites, in the structure's order.", "The formation energy is relative to bcc Ba and fcc Sr (ferromagnetic in r²SCAN, unlike the real metal; the moments lower that metal by about 8 meV per Sr atom).", "Our list of phases has no other structure of this formula, so none was compared."], "caution": "Some of these results are doubtful; see the notes after them.", "structure": {"cell": {"a": 15.415, "b": 6.938, "c": 13.294, "beta": 93.44}, "sites": [["Ba", "4i", 0.0894, 0, 0.6421], ["Ba", "4i", 0.1832, 0, 0.2688], ["Ba", "4i", 0.2739, 0, 0.9121], ["Ba", "4i", 0.3646, 0, 0.5466], ["Sr", "2a", 0, 0, 0], ["Sr", "4i", 0.4565, 0, 0.1766]], "relaxed_in": "r²SCAN", "before_relaxation": {"source": "a calculated one from the Alexandria database", "space_group": "C2/m", "cell": {"a": 13.959, "b": 6.344, "c": 15.784, "beta": 104.82}, "sites": [["Ba", "4i", 0.0887, 0, 0.64], ["Ba", "4i", 0.1837, 0, 0.2676], ["Ba", "4i", 0.2719, 0, 0.9119], ["Ba", "4i", 0.3634, 0, 0.5472], ["Sr", "2a", 0, 0, 0], ["Sr", "4i", 0.4574, 0, 0.1781]]}}, "values": {"formation_energy_eV_per_atom": -0.026, "energy_above_hull_meV_per_atom": 0, "cohesive_energy_eV_per_atom": 2.0, "band_gap_eV": 0.0, "states_at_fermi_level_per_eV_per_atom": 0.59, "unenhanced_sommerfeld_coefficient_mJ_per_K2_per_mol_of_atoms": 1.4, "density_g_per_cm3": 3.19, "volume_Å3_per_atom": 64.51, "magnetic_order": "none", "kind_of_order_is_decided_in_this_method": false, "dimensions_of_bonding": 3, "is_polar": false, "nearest_neighbours_Å": {"Sr–Sr": 4.26, "Ba–Ba": 4.27, "Ba–Sr": 4.31}, "neighbours": {"Ba1": "2 Sr at 4.31 Å and 10 Ba at 4.36 to 5.02 Å", "Ba2": "9 Ba at 4.30 to 5.02 Å and 2 Sr at 4.42 and 4.46 Å", "Ba3": "7 Ba (5 at 4.27 to 4.44 and 2 at 5.02 to 5.14 Å) and 3 Sr (1 at 4.37, 1 at 4.39 and 1 at 4.45 Å) [4 more Sr at 5.01 to 5.05 Å]", "Ba4": "12 Ba at 4.34 to 5.14 Å and 1 Sr at 4.46 Å", "Sr1": "4 Sr at 4.26 Å and 4 Ba (2 at 4.42 and 2 at 4.45 Å)", "Sr2": "2 Sr at 4.26 Å and 6 Ba at 4.31 to 4.46 Å"}, "lowest_mixture_of_other_formulas": [{"formula": "Ba13Sr2", "space_group": "P-1", "share_of_atoms": 0.828, "formation_energy_eV_per_atom": -0.022, "structure_is_from": "Alexandria"}, {"formula": "BaSr17", "space_group": "C2/m", "share_of_atoms": 0.172, "formation_energy_eV_per_atom": -0.006, "structure_is_by_analogy": true}], "energy_above_that_mixture_meV_per_atom": -7}, "notes_on_the_results": {"notes": ["DFT reaches this structure both by itself and after a learned potential has taken the relaxation's first steps. No distortion of lower symmetry was looked for, except any that an order of spins or orbitals brings, so the crystal may be unstable against one.", "The crystal's relaxation moved far from the starting structure.", "No moments are counted, by the atomic spheres and the net moment, but the run that gives its energy is spin-polarised, which the real crystal may not be. Its spin density's absolute value adds up to 0.60 μB per atom. Other results here may be for a state without spin. A rougher run with a net moment of 1 μB held in the primitive cell lay 13.3 meV per atom lower, so a state with moments probably lies lower. In the run that had moments, the largest on an atom was 0.14 μB.", "This is the lowest state found from 13 collinear starts. The list's distances and energies, per magnetic atom, are from rougher runs with fewer k-points, on the structure to which parallel spins first relaxed. With the two compared states relaxed and with the full k-points, this state lies 32 meV per magnetic atom below the state that is the list's zero. The list leaves out further states, from −10.6 up. The atoms that count as magnetic here are 3/4 of the Ba.", "In its magnetic order, a distortion shifts atoms by up to 0.02 Å, which is averaged out in the structure that is given."]}, "run_times": {"relaxation_and_ground_state": ["The learned potential PET-MAD, first guess at the structure, which DFT may not use (11 atoms): 15 s on 4 vCPUs (AMD EPYC).", "r²SCAN single point, 3 runs (11 atoms): from 19 s (64 k-points, light settings) to 83 s (16 k-points, spin-polarised) on 4 vCPUs (AMD EPYC), summing to 2.9 min.", "r²SCAN single point, 22 runs (spin-polarised, light settings): from 26 s (11 atoms, 60 k-points) to 2.8 min (22 atoms, 36 k-points) on 16 vCPUs (AMD EPYC), summing to 27 min.", "r²SCAN relaxation, 16 runs (spin-polarised): from 45 s (11 atoms, 24 k-points, 7 steps) to 6.4 min (11 atoms, 144 k-points, 2 steps) on 16 vCPUs (AMD EPYC), summing to 50 min.", "r²SCAN single point, 2 runs (22 atoms, spin-polarised, light settings): 3.6 min (32 k-points) and 3.8 min (36 k-points) on 16 vCPUs (AMD EPYC).", "r²SCAN single point with band energies, 3 runs (11 atoms, bands at 106 k-points): from 35 s (72 k-points) to 4.9 min (144 k-points, spin-polarised) on 16 vCPUs (AMD EPYC), summing to 6.2 min.", "Together these used 24 vCPU-hours."]}}